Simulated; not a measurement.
{"formula": "InSe", "space_group": "P-6m2", "property": "band gap under pressure", "method": {"name": "r²SCAN+rVV10, from cells of slightly less and more volume with the shape and atoms relaxed, at 0 K", "program": "dft", "known_error": "In our tests of r²SCAN on nine mostly stiff crystals without moments, the gap's dE/d ln V was on average 1.0 eV from the measured one and its dE/dP 7 meV per GPa, though a soft crystal's error per GPa can be many times that."}, "notes": ["Its molecules, chains or layers are only weakly bound to one another, so the modulus, and any slope per GPa, is rough."], "caution": "Some of these results are doubtful; see the notes after them.", "values": {"gap_slope_with_pressure_meV_per_GPa": -26.4, "gap_slope_with_log_volume_eV": 0.67, "least_direct_gap_slope_with_log_volume_eV": 0.67, "hydrostatic_bulk_modulus_GPa": 25.4}, "measured": ["Measured on InSe (phase not stated): bulk modulus 24 GPa.", "Measured on InSe (γ, R3m): bulk modulus 24 GPa (single crystal, single-crystal XRD)."], "structure": {"cell": {"a": 4.019, "c": 16.835}, "sites": [["In", "2g", 0, 0, 0.0827], ["In", "2h", "1/3", "2/3", 0.4173], ["Se", "2g", 0, 0, 0.342], ["Se", "2i", "2/3", "1/3", 0.158]], "relaxed_in": "r²SCAN+rVV10", "starting_structure": "a calculated one from the Materials Project"}, "ground_state": {"method": "r²SCAN+rVV10", "program": "dft", "energy_above_hull_meV_per_atom": 0, "band_gap_eV": 0.8, "magnetic_order": "none"}, "notes_on_the_results": {"notes": ["With 2% less and more volume (steps of 0.02 in ln V), and the shape and atoms relaxed, the pressure changes by +0.56 and −0.45 GPa, which is a bulk modulus of 25.4 GPa. Each 1% of volume changes a by 0.18% and c by 0.63%.", "The r²SCAN+rVV10 gap changes by −11 meV when squeezed and by +15 meV when stretched, so dE/d ln V is 0.67 eV and dE/dP is −26.4 meV per GPa.", "The gap stays direct, so the least direct gap has nearly the same slope.", "A slope of under 1 eV in the volume is within the method's error, so even its sign is unsure.", "The remaining notes are on the crystal's structure and ground state.", "At its size, the gap in r²SCAN+rVV10 is typically 20 to 40% too narrow, by our tests, and can be under half the real one."]}, "run_times": {"this_property": ["r²SCAN+rVV10 relaxation in a fixed cell, 7 runs (8 atoms, 243 k-points): from 7 s (1 step) to 42 s (5 steps) on 16 vCPUs, summing to 1.9 min.", "r²SCAN+rVV10 single point with band energies, 3 runs (8 atoms, 128 k-points, bands at 26 k-points): 27 to 29 s each on 4 vCPUs (Intel Xeon), summing to 85 s.", "Together these used 36 vCPU-minutes."]}}